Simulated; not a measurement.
{"material": "amorphous Ta₂O₅", "defect": "Al in place of Ta", "method": "These results are calculated by density functional theory, in the hybrid HSE06 unless a key names another functional. The film is modelled by 6 periodic cells, with no surface, which were chosen from 8 for a low energy and a wide gap. First the learned potential PET-MAD-S 1.6 quenched them from the melt at about 70 K/ps, with springs to keep hot anions from pairing. r²SCAN then aged each by keeping whichever of over 100 local disturbances lowered it, and r²SCAN+rVV10 relaxed it to zero stress. Plain r²SCAN then relaxed its atoms once more. Each site is a random Ta atom of a cell. The film only relaxes about the defect, and isn't melted or annealed with it, so an impurity that was there during growth may be bonded otherwise. Our plane-wave PAW DFT code relaxed each charge at fixed volume and spin, first in r²SCAN (500 eV) from distorted starts and from the neighbouring charges' structures, and then in HSE06 (450 eV) from the best of those, at Γ. Spin–orbit coupling and zero-point motion are left out. Charged cells have Kumagai and Oba's correction, and vertical levels that of Gake et al., both in our own code, with the film's dielectric constants from perturbation theory in r²SCAN, at Γ in one to three of its cells.", "known_error": "In our tests, mostly on vacancies, H and main-group guests in oxides and nitrides, a site's thermodynamic level in HSE06 moved by 0.05 eV in VASP at the same structures (root mean square), by 0.2 in a cell four times as large, and by 0.2 with 60% more starts, which moved a mean of six sites by 0.1. Most hardly moved, and a few by 1 eV or more. Those starts moved HSE06's vertical levels by 0.4 eV, and formation energies in both HSE06 and r²SCAN by 0.2, apart from two sites in Si₃N₄. Where we compared them, HSE06's gaps of such cells lay from about 1.5 eV under measured ones (SiO₂ and AlN) to about 1 over (Nb₂O₅), so whether a level near an edge is in a real film's gap isn't settled.", "check_against_measurements": "In HSE06, eleven vertical levels in amorphous oxides were 0.9 eV from measured absorption, photoemission and detrapping energies (root mean square), which misses our bar of 0.6, though an absorption also has the attraction that these leave out. The error in a change was 1.2 eV, against 2.1 for predicting none. HSE06's thermodynamic levels in two silicate glasses failed against redox potentials in melts: under 80% of pairs were in order, and changes were worse than predicting none. A melt compensates each charge and these cells don't, and the errors follow the defect's charge, by about 1 eV for each unit.", "definitions": "A level is the Fermi level at which two relaxed charges are equal in energy, whatever barrier lies between them. A vertical level keeps the atoms of its first charge, and has no attraction between electron and hole. Each method's edges are its own highest filled and lowest empty levels of the same cell with nothing added. They can be tail states, and they and the film's own traps can lie on the miscoordinated atoms that a fast quench leaves. U is the level at which a charge gains an electron less that at which it loses one. It is given only at sites where every carrier is on or beside the defect, and the spin on the Al changes in both steps with no bond between anions made or broken, so its mean needn't be the difference of the mean levels. A carrier counts as spread if under about half of it lies in a sphere of 15 atoms' volume. So small a cell can't hold a shallow, hydrogen-like state. A state with no unpaired electron is spin-restricted. Each method has its own state of each charge, which is the lowest that it found, except that one with a spread carrier has to be 0.7 eV lower to count, and one with a carrier trapped elsewhere 0.5 eV. Charges that weren't tried can be lower, as the film itself can trap further carriers. A bond is any contact within 0.45 Å of the covalent radii's sum that no third atom bridges at over 80°. Formation energies have the Fermi level at the method's own valence edge, and exchange atoms with fcc Al and bcc Ta. They leave out what the glass itself gained, where undoing the defect shows a gain. If the Al held all the change, its formal valence would be the charge plus 5. An atom's spin or share is that in its Voronoi cell.", "charges_tried": ["0", "−1", "−2"], "site": "6 of 6", "place_angstrom": [9.51, 9.79, 2.37], "bonds_of_the_Ta_that_was_there_in_r2scan": "O at 1.87, O at 1.90, O at 1.96, O at 2.08, O at 2.12, O at 2.17 Å", "the_host_cells_atoms_by_number_of_bonds_in_r2scan": {"O": {"2": 54, "3": 21}, "Ta": {"4": 1, "5": 9, "6": 18, "7": 2}}, "structure_before_relaxing_made_from_the_r2scan_host": {"lattice_angstrom": [[11.771, -0.259, -0.158], [-0.258, 11.714, 0.072], [-0.147, 0.063, 10.835]], "positions_angstrom": {"O1": [6.88, 5.65, 2.78], "O2": [3.8, 0.93, 8.19], "O3": [10.75, 1.14, 3.87], "O4": [6.19, 8.53, 7.12], "O5": [8.62, 11.17, 3.33], "O6": [0.07, 5.25, 7.31], "O7": [11.25, 5.93, 4.68], "O8": [5.7, 2.17, 9.89], "O9": [7.59, 6.25, 7.73], "O10": [4.79, 5.9, 7.98], "O11": [0.36, 3.97, 9.86], "O12": [8.88, 4.71, 0.42], "O13": [8.34, 9.63, 6.53], "O14": [4.68, 4.22, 3.54], "O15": [10.03, 8.7, 3.91], "O16": [6.92, 3.32, 1.42], "O17": [3.72, 3.0, 0.75], "O18": [0.02, 7.33, 10.18], "O19": [7.99, 8.76, 2.0], "O20": [2.47, 4.02, 6.28], "O21": [2.38, 10.32, 9.46], "O22": [5.54, 10.63, 3.24], "O23": [1.29, 1.76, 7.26], "O24": [2.24, 11.01, 6.67], "O25": [1.93, 5.25, 3.95], "O26": [4.18, 1.75, 5.39], "O27": [5.2, 10.63, 8.81], "O28": [0.22, 9.36, 5.98], "O29": [8.71, 3.28, 3.51], "O30": [5.91, 9.42, 0.52], "O31": [2.63, 3.12, 8.89], "O32": [11.24, 0.87, 9.79], "O33": [4.19, 6.58, 5.5], "O34": [7.0, 7.18, 4.82], "O35": [10.67, 11.43, 1.7], "O36": [6.95, 1.12, 4.34], "O37": [3.32, 9.97, 1.47], "O38": [2.08, 2.46, 3.25], "O39": [4.24, 0.28, 0.14], "O40": [1.94, 1.11, 10.06], "O41": [7.75, 3.27, 7.35], "O42": [1.88, 0.48, 1.67], "O43": [-0.07, 3.37, 5.35], "O44": [5.27, 11.01, 6.23], "O45": [9.28, 1.61, 5.73], "O46": [8.77, 1.92, 9.84], "O47": [9.37, 9.86, 0.3], "O48": [9.12, 7.62, 10.1], "O49": [10.74, 8.2, 1.55], "O50": [4.25, 6.86, 3.08], "O51": [7.81, 0.35, 7.66], "O52": [9.7, 5.87, 2.59], "O53": [6.9, 6.97, 10.6], "O54": [10.74, 9.3, 8.57], "O55": [1.86, 6.74, 6.01], "O56": [1.03, 7.52, 3.08], "O57": [8.87, 1.57, 1.63], "O58": [0.51, 10.06, 0.28], "O59": [6.21, 4.84, 5.71], "O60": [0.43, 10.75, 3.52], "O61": [9.99, 5.4, 8.98], "O62": [2.64, 8.86, 4.65], "O63": [4.86, 3.24, 7.58], "O64": [4.79, 1.31, 2.74], "O65": [1.16, 0.84, 4.98], "O66": [9.68, 7.58, 6.49], "O67": [11.65, 2.16, 1.5], "O68": [6.76, 0.35, 0.83], "O69": [10.55, 11.29, 6.5], "O70": [6.91, 4.48, 9.39], "O71": [3.49, 8.67, 7.61], "O72": [2.02, 6.32, 8.67], "O73": [3.15, 11.3, 4.21], "O74": [10.78, 2.15, 7.67], "O75": [7.52, 9.66, 9.23], "Ta76": [7.51, 8.73, 10.9], "Ta77": [8.28, 4.61, 2.24], "Ta78": [7.33, 2.0, 0.21], "Ta79": [5.55, 5.86, 4.2], "Ta80": [8.82, 1.89, 7.7], "Ta81": [6.67, 10.31, 7.66], "Ta82": [0.74, 2.27, 9.05], "Ta83": [7.74, 7.66, 6.42], "Ta84": [3.79, 2.84, 2.63], "Ta85": [1.61, 10.39, 4.97], "Ta86": [8.26, 5.8, 9.72], "Ta87": [5.14, 0.19, 4.53], "Ta88": [2.67, 7.04, 4.08], "Ta89": [10.46, 1.18, 0.57], "Ta90": [0.7, 1.01, 3.05], "Ta91": [11.39, 1.3, 5.82], "Ta92": [3.27, 2.45, 6.86], "Ta93": [0.82, 4.99, 5.5], "Ta94": [3.26, 6.86, 7.36], "Ta95": [0.15, 5.69, 9.08], "Ta96": [8.71, 1.35, 3.82], "Ta97": [3.45, 10.6, 8.03], "Ta98": [10.39, 9.36, 6.75], "Ta99": [3.81, 2.0, 9.96], "Ta100": [5.1, 10.8, 1.44], "Ta101": [10.8, 8.6, 10.43], "Ta102": [10.94, 7.14, 3.25], "Ta103": [6.14, 4.61, 7.6], "Ta104": [2.13, 10.98, 0.42], "Al105": [9.51, 9.79, 2.37]}}, "gap_in_hse06_ev": 4.88, "gap_in_r2scan_ev": 3.79, "levels": [{"charges": "0/−1", "above_valence_edge_in_hse06_ev": 2.11, "below_conduction_edge_in_hse06_ev": 2.77, "above_valence_edge_in_r2scan_ev": 1.13, "notes_on_hse06": ["Here the spin changes on the atoms beside the Al, and hardly on the Al itself."]}, {"charges": "−1/−2", "above_valence_edge_in_hse06_ev": 1.28, "below_conduction_edge_in_hse06_ev": 3.6, "above_valence_edge_in_r2scan_ev": 0.62, "notes_on_hse06": ["Here the spin changes on the atoms beside the Al, and hardly on the Al itself."]}, {"charges": "0/−2", "above_valence_edge_in_hse06_ev": 1.69, "below_conduction_edge_in_hse06_ev": 3.18, "above_valence_edge_in_r2scan_ev": 0.87}], "vertical_levels": [{"from_charge": "−1", "to_charge": "−2", "above_valence_edge_in_hse06_ev": 3.33, "below_conduction_edge_in_hse06_ev": 1.55}], "gained_by_the_glass_itself_in_hse06_ev": 0.01, "states_in_hse06": [{"charge": "0", "unpaired_electrons": 0, "carriers": "on or beside the defect", "lowest_of_the_charges_tried_at_fermi_levels": "below 1.69 eV", "formation_energy_in_r2scan_ev": 3.48, "bonds_of_the_added_Al": "O at 1.71, O at 1.72, O at 1.74, O at 1.87 Å", "new_bonds_between_anions": ["O35–O47 at 1.46 Å"], "unpaired_electrons_tried_in_either_method": [0, 2], "starts": {"HSE06": 2, "r²SCAN": 16}, "largest_force_ev_per_angstrom": 0.028, "relaxed_positions_of_atoms_that_moved_over_0.15_angstrom": {"O5": [8.48, 11.14, 3.67], "O7": [11.32, 5.91, 4.54], "O12": [8.92, 4.91, 0.44], "O16": [7.04, 3.28, 1.34], "O18": [0.24, 7.37, 9.94], "O19": [8.06, 8.82, 1.76], "O21": [2.25, 10.3, 9.57], "O26": [4.21, 1.7, 5.53], "O28": [0.19, 9.49, 5.9], "O29": [8.88, 3.21, 3.33], "O30": [5.75, 9.29, 0.48], "O32": [11.15, 0.78, 9.7], "O35": [10.01, 10.61, 1.5], "O36": [6.93, 1.29, 4.28], "O38": [2.01, 2.58, 3.32], "O42": [2.07, 0.61, 1.75], "O44": [5.53, 11.03, 6.1], "O46": [8.72, 1.72, 9.87], "O47": [9.53, 10.31, 0.16], "O48": [9.1, 7.8, 10.06], "O49": [10.9, 7.69, 1.28], "O52": [9.6, 5.9, 2.74], "O53": [6.85, 6.98, 10.45], "O56": [1.08, 7.69, 3.2], "O57": [8.8, 1.28, 1.58], "O58": [0.4, 10.07, 0.39], "O60": [0.57, 10.84, 3.42], "O62": [2.73, 8.9, 4.79], "O64": [4.75, 1.48, 2.84], "O67": [11.45, 1.36, 1.44], "O68": [6.63, 0.26, 0.8], "O72": [2.09, 6.14, 8.61], "O75": [7.5, 9.85, 9.31], "Ta89": [10.17, 0.61, 0.36], "Ta97": [3.33, 10.57, 8.16], "Ta101": [10.93, 8.45, 10.37], "Ta104": [2.02, 10.98, 0.53], "Al105": [9.02, 9.75, 2.84]}}, {"charge": "−1", "unpaired_electrons": 1, "carriers": "on or beside the defect", "formation_energy_in_r2scan_ev": 4.61, "correction_included_in_hse06_ev": 0.2, "bonds_of_the_added_Al": "O at 1.73, O at 1.73, O at 1.76, O at 1.77 Å", "atoms_with_most_spin": [{"atom": "O35", "spin": 0.52, "from_the_added_atom_angstrom": 1.8, "bonds": "Al at 1.77, Ta at 1.93 Å"}, {"atom": "O47", "spin": 0.47, "from_the_added_atom_angstrom": 3.0, "bonds": "Ta at 2.03, Ta at 2.22, Ta at 2.25 Å"}], "other_minima": [{"uncorrected_energy_over_this_in_hse06_ev": 0.12, "unpaired_electrons": 1}], "unpaired_electrons_tried_in_either_method": [1], "starts": {"HSE06": 3, "r²SCAN": 12}, "largest_force_ev_per_angstrom": 0.032, "relaxed_positions_of_atoms_that_moved_over_0.15_angstrom": {"O1": [6.92, 5.42, 2.87], "O2": [3.65, 0.88, 8.33], "O3": [10.87, 0.98, 3.93], "O5": [8.41, 11.14, 3.74], "O8": [5.54, 2.2, 9.98], "O12": [8.86, 4.92, 0.4], "O14": [4.58, 4.31, 3.47], "O15": [9.89, 8.54, 3.91], "O16": [7.12, 3.18, 1.32], "O18": [0.14, 7.39, 9.97], "O19": [8.01, 8.84, 1.83], "O21": [2.27, 10.28, 9.72], "O22": [5.52, 10.75, 3.15], "O24": [2.26, 10.87, 6.79], "O26": [4.2, 1.67, 5.58], "O27": [5.15, 10.65, 8.63], "O29": [9.01, 3.02, 3.13], "O30": [5.81, 9.29, 0.45], "O32": [11.01, 0.79, 9.7], "O35": [10.22, 10.48, 1.95], "O36": [6.96, 1.38, 4.34], "O38": [2.01, 2.61, 3.45], "O40": [1.75, 1.13, 10.23], "O41": [7.68, 3.32, 7.13], "O42": [2.31, 0.69, 1.88], "O44": [5.62, 11.05, 6.03], "O46": [8.45, 2.15, 9.53], "O47": [9.49, 10.03, -0.02], "O48": [9.14, 7.75, 10.02], "O49": [10.93, 7.74, 1.33], "O53": [6.9, 7.06, 10.45], "O54": [10.9, 9.28, 8.53], "O56": [1.05, 7.72, 3.29], "O57": [8.95, 1.07, 1.07], "O58": [0.31, 10.3, 0.4], "O60": [0.76, 10.79, 3.4], "O62": [2.79, 8.86, 4.86], "O64": [4.8, 1.53, 2.88], "O65": [1.21, 0.74, 5.17], "O67": [11.63, 1.17, 1.5], "O68": [6.64, 0.23, 0.7], "O71": [3.43, 8.62, 7.83], "O72": [2.05, 6.17, 8.64], "O73": [3.24, 11.32, 4.33], "O75": [7.47, 9.86, 9.25], "Ta78": [7.31, 1.87, 0.1], "Ta82": [0.59, 2.23, 9.13], "Ta87": [5.23, 0.32, 4.5], "Ta89": [10.43, 0.14, 0.52], "Ta90": [0.92, 1.0, 3.21], "Ta96": [8.75, 1.27, 3.94], "Ta97": [3.31, 10.54, 8.26], "Ta99": [3.68, 1.98, 10.05], "Ta104": [2.03, 11.04, 0.65], "Al105": [8.99, 9.71, 2.96]}}, {"charge": "−2", "unpaired_electrons": 0, "lowest_of_the_charges_tried_at_fermi_levels": "above 1.69 eV", "formation_energy_in_r2scan_ev": 5.23, "correction_included_in_hse06_ev": 0.47, "bonds_of_the_added_Al": "O at 1.73, O at 1.74, O at 1.74, O at 1.76 Å", "unpaired_electrons_tried_in_either_method": [0], "starts": {"HSE06": 2, "r²SCAN": 9}, "largest_force_ev_per_angstrom": 0.015, "relaxed_positions_of_atoms_that_moved_over_0.15_angstrom": {"O1": [6.88, 5.36, 2.86], "O2": [3.66, 0.84, 8.33], "O5": [8.4, 11.21, 3.83], "O7": [11.27, 5.88, 4.53], "O12": [8.89, 4.89, 0.4], "O14": [4.49, 4.25, 3.43], "O15": [9.89, 8.57, 3.92], "O16": [7.2, 3.12, 1.34], "O18": [0.14, 7.36, 9.99], "O19": [8.15, 9.04, 1.82], "O21": [2.3, 10.31, 9.86], "O22": [5.58, 10.79, 3.19], "O24": [2.21, 10.77, 6.82], "O26": [4.22, 1.73, 5.6], "O27": [5.1, 10.6, 8.54], "O28": [0.16, 9.51, 5.73], "O29": [9.09, 3.07, 3.13], "O30": [5.88, 9.25, 0.52], "O32": [11.11, 0.75, 9.72], "O35": [10.41, 10.73, 2.24], "O36": [7.0, 1.53, 4.38], "O37": [3.29, 9.94, 1.62], "O38": [1.94, 2.64, 3.48], "O40": [1.84, 1.13, 10.29], "O41": [7.69, 3.32, 7.16], "O42": [2.53, 0.91, 1.93], "O44": [5.77, 11.15, 6.01], "O46": [8.53, 2.25, 9.56], "O47": [9.58, 9.99, -0.17], "O48": [9.19, 7.75, 9.96], "O49": [10.94, 7.83, 1.32], "O54": [11.03, 9.23, 8.44], "O56": [1.05, 7.73, 3.27], "O57": [9.05, 0.96, 1.01], "O58": [0.32, 10.39, 0.42], "O59": [6.07, 4.79, 5.68], "O60": [1.08, 10.85, 3.17], "O62": [2.82, 8.87, 4.84], "O64": [4.89, 1.56, 2.89], "O65": [1.16, 0.63, 5.13], "O67": [11.78, 1.21, 1.39], "O68": [6.71, 0.17, 0.71], "O71": [3.39, 8.57, 7.89], "O72": [2.06, 6.12, 8.64], "O73": [3.35, 11.35, 4.45], "O75": [7.39, 9.83, 9.25], "Ta76": [7.63, 8.85, 10.84], "Ta78": [7.43, 1.81, 0.12], "Ta82": [0.63, 2.19, 9.18], "Ta84": [3.62, 2.81, 2.6], "Ta85": [1.78, 10.4, 4.97], "Ta87": [5.31, 0.4, 4.51], "Ta89": [10.54, -0.05, 0.57], "Ta90": [0.9, 1.04, 3.15], "Ta96": [8.79, 1.33, 3.98], "Ta97": [3.25, 10.51, 8.32], "Ta104": [2.07, 11.11, 0.82], "Al105": [9.12, 9.86, 3.0]}}]}